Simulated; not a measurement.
{"formula": "PdIn", "space_group": "C2/m", "property": "optical response and colour of a metal", "method": {"name": "r²SCAN", "program": "dft", "known_error": "In our tests on 21 metals, its reflectance near 633 nm missed the measured one by 4 percentage points in the median, but by 19 to 28 in copper, TiN and AuAl₂, and in an earlier test by 38 in VN."}, "notes": ["The spectrum is that of independent particles, without local fields or spin–orbit coupling. The free electrons' damping isn't calculated, but taken as 0.1 eV. The transitions between bands are smeared by 0.1 eV, and their lifetimes, which would smooth peaks and dips, are left out.", "A reflectance is a flat surface's at normal incidence, and the colour is that of its mirror reflection in daylight. They and ε are means over polarisations. The film is free-standing and has that mean ε, and the sunlight is AM1.5G. The sphere is far smaller than the wavelength, and a value for a range is a mean over photon energy. The dip is the lowest clear local minimum from 390 to 750 nm, and its place is only rough.", "The lowest plasmon is taken as the first energy at which ε₁ rises through zero with an ε₂ under 2, or under 5 if that zero is sharp. The strongest peak of energy loss can lie far higher. Over 8 eV ε₁ often grazes zero, so the plasmon can be many eV wide, and another zero could have counted. Its energy hasn't been tested against measurement."], "values": {"unscreened_plasma_energy_of_free_electrons_eV": 5.66, "least_unscreened_plasma_energy_over_polarisations_eV": 4.42, "polarisation_of_plasmon_and_onset": "in the direction in which the crystal conducts best", "lowest_plasmon_eV": 12.17, "interband_onset_eV": null, "reflectance_percent": {"450 nm": 55, "550 nm": 50, "633 nm": 61, "650 nm": 63}, "permittivity_at_633_nm": {"ε1": -7.3, "ε2": 11}, "dip_in_reflectance": {"wavelength_nm": 520, "reflectance_percent": 49}, "interband_ε2": {"0.5 eV": 69, "0.75 eV": 47, "1 eV": 29, "1.25 eV": 20, "1.5 eV": 14, "2 eV": 9.8, "3 eV": 8.7, "5 eV": 6.6}, "plasmonic_quality_−ε1/ε2_at_633_nm": 0.7, "colour_CIELAB": {"L*": 78, "a*": 8, "b*": -1, "C*": 8}, "sunlight_absorbed_by_an_opaque_piece_percent": 33, "daylight_through_a_10_nm_film_percent": 37, "width_of_hyperbolic_range_eV": 0.0, "absorption_of_a_small_sphere_in_water_um2_per_um3": {"400 to 700 nm": 23, "700 to 1350 nm": 5.0}, "mean_interband_ε2_from_800_to_2500_nm": 33}, "structure": {"cell": {"a": 13.179, "b": 4.425, "c": 7.583, "beta": 122.38}, "sites": [["Pd", "2a", 0, 0, 0], ["Pd", "4i", 0.1065, 0, 0.4467], ["Pd", "4i", 0.2594, 0, 0.2695], ["In", "2d", 0, 0.5, 0.5], ["In", "4i", 0.1499, 0, 0.8493], ["In", "4i", 0.372, 0, 0.7567]], "relaxed_in": "r²SCAN", "starting_structure": "a calculated one from the Alexandria database"}, "ground_state": {"method": "r²SCAN", "program": "dft", "energy_above_hull_meV_per_atom": 3, "magnetic_order": "none"}, "notes_on_the_results": {"notes": ["The free electrons' plasma energy is 5.66 eV (6.8 along b, 5.6 at 8° from a and 4.4 nearly perpendicular to the ab plane). The plasmon is given for light polarised in the direction in which the crystal conducts best. With the transitions between bands, the lowest plasmon lies at 12.17 eV, where that polarisation's ε₁ rises through zero and ε₂, with the free electrons' part, is 1.2.", "Up to 8 eV, the mean ε₂ of the transitions between bands has a local peak of 13 at 2.5 eV. For light polarised in the direction in which the crystal conducts best, the ε₂ of the transitions between bands is already over 1 at 0.3 eV, the lowest energy that is looked at, so no onset is given. A clear window, in which it stays under 1 just above the plasmon, is looked for only where the plasmon lies under 5 eV.", "At 633 nm, by axis, ε is −11 + 13i at 26° from a, −9.5 + 7.4i along b and −1.1 + 11i at 59° from c. Depending on the polarisation, the reflectance runs from 46 to 70%, a contrast of 25 points by the unrounded values.", "The absorption of a small sphere of it in water has no strong, clear peak between 0.5 and 5 eV, but rises to 70 μm² per μm³ by 5 eV. The sphere's plasmon needs ε₁ near −3.5 and a small ε₂.", "From 3.99 eV to 4.64 eV, ε₁ is negative for one polarisation and positive for another, and that is the widest of several such stretches. But to count as hyperbolic it has to be larger in size than ε₂ in both, and no such range is 0.05 eV wide. Within that stretch it comes nearest at 4.16 eV, where ε is −0.61 + 6.4i along b and 0.57 + 7.0i along c."]}, "run_times": {"this_property": ["r²SCAN single point with independent-particle optics (10 atoms, 320 k-points, 80-point k-mesh for the optics, 160 bands, k·p interpolation between the k-points): 5.2 min on 4 vCPUs (Intel Xeon)."]}}